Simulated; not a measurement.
{"formula": "Nb14WAl", "space_group": "P4/mmm", "property": "plasma frequency and Fermi velocity", "method": {"name": "r²SCAN", "program": "The DFT code and BoltzTraP2 26.3.1", "known_error": "In our tests on 28 metals, its plasma frequencies missed the measured ones by 13% in the median and were mostly too high, most of all in the magnets Fe and FeSn, at 1.7 and 2.6 times the measured."}, "notes": ["BoltzTraP2 interpolated the bands from 80 irreducible k-points. The sums over the Fermi surface are at 300 K, without spin–orbit coupling. The plasma frequency is Drude's, unscreened. All electrons are taken to have one mean free path λ, which isn't calculated. Correlations that make electrons heavier are left out."], "structure": {"cell": {"a": 6.568, "c": 6.584}, "sites": [["Nb", "1a", 0, 0, 0], ["Nb", "1c", 0.5, 0.5, 0], ["Nb", "2e", 0, 0.5, 0.5], ["Nb", "2f", 0, 0.5, 0], ["Nb", "8r", 0.2459, 0.2459, 0.2513], ["W", "1b", 0, 0, 0.5], ["Al", "1d", 0.5, 0.5, 0.5]], "relaxed_in": "r²SCAN", "starting_structure": "a calculated one from the Alexandria database"}, "values": {"plasma_frequency_eV": 5.38, "rms_fermi_velocity_1e5_m_per_s": 4.22, "resistivity_times_mean_free_path_1e-16_ohm_m2": 7.49, "lowest_plasma_frequency_eV": 5.32, "highest_plasma_frequency_eV": 5.52, "resistivity_times_mean_free_path_along_best_axis_1e-16_ohm_m2": 7.03, "resistivity_times_mean_free_path_along_worst_axis_1e-16_ohm_m2": 7.75}, "ground_state": {"method": "r²SCAN", "program": "dft", "energy_above_hull_meV_per_atom": 31, "magnetic_order": "none"}, "notes_on_the_results": {"notes": ["The plasma frequency is 5.32 eV in the ab plane and 5.52 along c, with a root mean square of 5.38. On their own k-mesh, these sums have 1.11 states per eV and atom at the Fermi level.", "The resistivity times λ is 7.75 × 10⁻¹⁶ Ω m² in the ab plane and 7.03 along c, with a harmonic mean of 7.49."]}, "run_times": {"this_property": ["r²SCAN single point with band energies, 3 runs (16 atoms, 150 k-points): from 8 s (bands at 36 k-points) to 30 s (bands at 320 k-points) on 16 vCPUs (AMD EPYC), summing to 47 s.", "BoltzTraP2, band interpolation and Boltzmann transport, 2 runs (16 atoms, 14 bands): 3 s (80 irreducible k-points) and 7 s (36 irreducible k-points) on 4 vCPUs (Intel Xeon).", "Together these used 13 vCPU-minutes."]}}